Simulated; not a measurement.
{"formula": "Ba2HfZrO6", "space_group": "Fm-3m", "property": "elastic stiffness", "method": {"name": "r²SCAN, from the stresses under strains of about 1% with the atoms relaxed, at 0 K", "program": "dft", "known_error": "In our tests of r²SCAN on semiconductors and insulators without moments, the bulk modulus was typically 6% from the measured one (167 crystals), and the shear modulus 4%, mostly too high (57)."}, "notes": ["The constants are the independent ones, in Voigt's notation.", "The first three moduli are a polycrystal's, as Hill's means of Reuss's and Voigt's bounds, and they give the sound speeds and the Debye temperature. The hydrostatic bulk modulus is a single crystal's, in the limit of zero pressure. The minimum conductivity is Cahill's estimate of what vibrations alone would carry in the same solid fully disordered, at high temperature, and isn't the crystal's.", "An elastically stable crystal can still have unstable vibrations.", "The values leave out spin–orbit coupling.", "The remaining notes are on the crystal's structure and ground state.", "The gap in r²SCAN is typically 20 to 30% too narrow, by our tests."], "structure": {"cell": {"a": 8.382}, "sites": [["Ba", "8c", 0.25, 0.25, 0.25], ["Hf", "4a", 0, 0, 0], ["Zr", "4b", 0.5, 0.5, 0.5], ["O", "24e", 0.2491, 0, 0]], "relaxed_in": "r²SCAN", "starting_structure": "a calculated one from the Alexandria database"}, "values": {"bulk_modulus_GPa": 167, "shear_modulus_GPa": 105, "young_modulus_GPa": 260, "poisson_ratio": 0.24, "elastically_stable": true, "elastic_constants_GPa": {"C11": 329, "C12": 86.2, "C44": 94.9}, "density_g_per_cm3": 7.22, "hydrostatic_bulk_modulus_GPa": 167, "bulk_modulus_bounds_GPa": [167, 167], "shear_modulus_bounds_GPa": [104, 106], "universal_anisotropy_index": 0.08, "bulk_over_shear_modulus": 1.6, "young_moduli_along_x_y_z_GPa": [294, 294, 294], "linear_compressibilities_along_x_y_z_per_TPa": [1.99, 1.99, 1.99], "longitudinal_sound_speed_km_per_s": 6.52, "transverse_sound_speed_km_per_s": 3.81, "mean_sound_speed_km_per_s": 4.22, "debye_temperature_K": 513, "minimum_lattice_thermal_conductivity_W_per_m_K": 1.3}, "ground_state": {"method": "r²SCAN", "program": "dft", "energy_above_hull_meV_per_atom": 0, "magnetic_order": "none"}, "run_times": {"this_property": ["r²SCAN relaxation in a fixed cell for the elastic constants, 2 runs (10 atoms, 5×5×5 k-mesh, 4 steps): 18 to 19 s each on 4 vCPUs (AMD EPYC)."]}}